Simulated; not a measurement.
{"formula": "AuIn5", "space_group": "C2/m", "property": "relaxed structure and formation energy", "method": {"name": "r²SCAN", "program": "dft", "known_error": "On alloys and other crystals with few anions or none in our tests, it missed measured formation enthalpies by 0.05 eV per atom and volumes by 1.5% on average. Its competing phases and elements may have used any of our builds. Put on one zero, their energies agreed within 0.13 meV per atom in nine of ten, but about one magnetic run in fifty ended in another state."}, "notes": ["DFT took every step of the relaxation. No distortion of lower symmetry was looked for, except any that an order of spins or orbitals brings, so the crystal may be unstable against one.", "The hull is built from a list of measured and predicted phases of these elements, in the same method. Most of those were relaxed by a learned potential and then loosely by DFT, which in a few left the potential's cell as it was.", "In our tests the cohesive energies of 22 transition metals missed by 0.4 eV per atom on average, and a compound carries its elements' errors in proportion.", "The states at the Fermi level are averaged over about 0.1 eV.", "A label such as In1 counts that element's sites, in the structure's order.", "The formation energy is relative to fcc Au and tetragonal In.", "Our list of phases has no other structure of this formula, so none was compared."], "caution": "Some of these results are doubtful; see the notes after them.", "structure": {"cell": {"a": 13.646, "b": 3.239, "c": 9.5, "beta": 134.11}, "sites": [["Au", "2a", 0, 0, 0], ["In", "2c", 0, 0, 0.5], ["In", "4i", 0.2823, 0, 0.6697], ["In", "4i", 0.3881, 0, 0.1224]], "relaxed_in": "r²SCAN", "before_relaxation": {"source": "a calculated one from the Alexandria database", "space_group": "C2/m", "cell": {"a": 11.662, "b": 3.428, "c": 8.029, "beta": 108.38}, "sites": [["Au", "2a", 0, 0, 0], ["In", "2c", 0, 0, 0.5], ["In", "4i", 0.3312, 0, 0.694], ["In", "4i", 0.3545, 0, 0.1508]]}}, "values": {"formation_energy_eV_per_atom": -0.085, "energy_above_hull_meV_per_atom": 81, "cohesive_energy_eV_per_atom": 2.65, "band_gap_eV": 0.0, "states_at_fermi_level_per_eV_per_atom": 0.43, "unenhanced_sommerfeld_coefficient_mJ_per_K2_per_mol_of_atoms": 1.0, "density_g_per_cm3": 8.49, "volume_Å3_per_atom": 25.12, "magnetic_order": "none", "formation_energy_with_spin_orbit_eV_per_atom": -0.088, "band_gap_with_spin_orbit_eV": 0.0, "states_at_fermi_level_with_spin_orbit_per_eV_per_atom": 0.43, "dimensions_of_bonding": 3, "is_polar": false, "nearest_neighbours_Å": {"Au–In": 2.88, "In–In": 2.97}, "neighbours": {"Au": "8 In (4 at 2.88 and 4 at 2.96 Å) and 2 Au at 3.24 Å", "In1": "8 In (2 at 2.97, 4 at 3.19 and 2 at 3.24 Å) [hexagonal bipyramid]", "In2": "2 Au at 2.88 Å and 7 In at 2.97 to 3.46 Å", "In3": "2 Au at 2.96 Å and 8 In at 3.17 to 3.46 Å"}, "lowest_mixture_of_other_formulas": [{"formula": "AuIn2", "space_group": "Fm-3m", "share_of_atoms": 0.5, "formation_energy_eV_per_atom": -0.312, "structure_is_from": "the Materials Project"}, {"formula": "In", "space_group": "Cmce", "share_of_atoms": 0.5, "formation_energy_eV_per_atom": -0.019, "lies_below_the_elements_reference": true, "structure_is_by_analogy": true}], "energy_above_that_mixture_meV_per_atom": 81}, "notes_on_the_results": {"notes": ["The values with spin–orbit coupling rest on a further run, with no atom moved. All the others leave it out. The coupling's change in the states at the Fermi level is only rough, above all near a band's edge, since its tetrahedra aren't corrected for the bands' curvature.", "The crystal's relaxation moved far from the starting structure.", "Started from a learned potential's guess instead, DFT relaxes the crystal into another form, which isn't clearly lower.", "No moments survive from a start with parallel spins."]}, "run_times": {"relaxation_and_ground_state": ["The learned potential PET-MAD, first guess at the structure, which DFT may not use (6 atoms): 13 s on 4 vCPUs (Intel Xeon).", "r²SCAN single point, 7 runs (6 atoms): from 11 s (225 k-points, light settings) to 21 s (288 k-points, spin-polarised, light settings) on 4 vCPUs (AMD EPYC), summing to 1.8 min.", "r²SCAN relaxation, 5 runs (6 atoms): from 12 s (600 k-points, 5 steps) to 28 s (600 k-points, 18 steps) on 16 vCPUs (AMD EPYC), summing to 1.7 min.", "r²SCAN relaxation (6 atoms, 120 k-points, 5 steps): 17 s on 4 vCPUs (AMD EPYC).", "r²SCAN single point with band energies (6 atoms, 288 k-points, bands at 390 k-points): 14 s on 16 vCPUs (AMD EPYC).", "r²SCAN single point with density of states (6 atoms, 135 k-points, 1,080-point k-mesh for the density of states): 7 s on 16 vCPUs (AMD EPYC).", "r²SCAN+SOC single point with density of states (6 atoms, 135 k-points, 1,080-point k-mesh for the density of states): 22 s on 16 vCPUs (AMD EPYC).", "Together these used 47 vCPU-minutes."]}}